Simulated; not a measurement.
{"formula": "Rb2OsO2Cl4", "space_group": "I4/mmm", "property": "relaxed structure and formation energy", "method": {"name": "r²SCAN+rVV10", "program": "dft"}, "notes": ["A learned potential took the relaxation's first steps, and DFT finished it. No distortion of lower symmetry was looked for, except any that an order of spins or orbitals brings, so the crystal may be unstable against one.", "The values with spin–orbit coupling rest on a further run, with no atom moved. All the others leave it out.", "The hull is built from a list of measured and predicted phases of these elements, in the same method. Most of those were relaxed by a learned potential and then loosely by DFT, which in a few left the potential's cell as it was.", "In our tests the cohesive energies of 22 transition metals missed by 0.4 eV per atom on average, and a compound carries its elements' errors in proportion.", "The formation energy is relative to bcc Rb, hcp Os, O₂ molecules and Cl₂ molecules.", "Our list of phases has no other structure of this formula, so none was compared.", "The gap in r²SCAN+rVV10 is typically 20 to 30% too narrow, by our tests."], "values": {"formation_energy_eV_per_atom": -1.545, "energy_above_hull_meV_per_atom": 4, "cohesive_energy_eV_per_atom": 3.9, "band_gap_eV": 1.93, "gap_is_direct": true, "least_direct_gap_eV": 1.93, "density_g_per_cm3": 4.02, "volume_Å3_per_atom": 24.56, "magnetic_order": "none", "formation_energy_with_spin_orbit_eV_per_atom": -1.548, "band_gap_with_spin_orbit_eV": 1.86, "least_direct_gap_with_spin_orbit_eV": 1.88, "dimensions_of_bonding": 3, "is_polar": false, "nearest_neighbours_Å": {"Os–O": 1.74, "Os–Cl": 2.4, "Rb–Cl": 3.35}, "neighbours": {"Rb": "8 Cl at 3.35 Å and 4 O at 3.54 Å [RbCl₈O₄ cuboctahedron]", "Os": "2 O at 1.74 Å (180° apart) and 4 Cl at 2.40 Å [OsO₂Cl₄ octahedron, uneven bonds]", "O": "1 Os at 1.74 Å and 4 Rb at 3.54 Å", "Cl": "1 Os at 2.40 Å and 4 Rb at 3.35 Å"}, "lowest_mixture_of_other_formulas": [{"formula": "Rb2OsCl6", "space_group": "I4/mmm", "share_of_atoms": 0.5, "formation_energy_eV_per_atom": -1.515, "structure_is_by_analogy": true}, {"formula": "OsO4", "space_group": "C2/c", "share_of_atoms": 0.278, "formation_energy_eV_per_atom": -1.022, "structure_is_from": "the Materials Project"}, {"formula": "RbCl", "space_group": "Pm-3m", "share_of_atoms": 0.222, "formation_energy_eV_per_atom": -2.282, "structure_is_from": "the Materials Project"}], "energy_above_that_mixture_meV_per_atom": 4}, "structure": {"cell": {"a": 6.993, "c": 9.041}, "sites": [["Rb", "4d", 0, 0.5, 0.25], ["Os", "2a", 0, 0, 0], ["O", "4e", 0, 0, 0.1919], ["Cl", "8h", 0.2427, 0.2427, 0]], "relaxed_in": "r²SCAN+rVV10", "before_relaxation": {"source": "a calculated one, made by putting other elements into a structure from the Materials Project or the Crystallography Open Database and relaxing it with the learned potential PET-OMat", "space_group": "I4/mmm", "cell": {"a": 7.42, "c": 9.239}, "sites": [["Rb", "4d", 0, 0.5, 0.25], ["Os", "2a", 0, 0, 0], ["O", "4e", 0, 0, 0.1902], ["Cl", "8h", 0.231, 0.231, 0]]}}, "notes_on_the_results": {"notes": ["The RbCl in the mixture lies 5 meV per atom below its usual form, which is in space group Fm-3m (COD 9009736).", "No moments survive from a start with parallel spins.", "The band gap is direct, at the zone-boundary point k = (0.5, 0.5, 0). Here k is in the reciprocal axes of the conventional cell."], "on_the_method": {"known_error": "On compounds with a large volume per atom in our tests, it missed measured formation enthalpies by 0.06 eV per atom and volumes by 1.7% on average. Its competing phases and elements may have used any of our builds. Put on one zero, their energies agreed within 0.13 meV per atom in nine of ten, but about one magnetic run in fifty ended in another state."}}, "run_times": {"relaxation_and_ground_state": ["r²SCAN+rVV10 single point, 3 runs (9 atoms): from 8 s (3×3×3 k-mesh) to 26 s (75 k-points, spin-polarised) on 4 vCPUs (Intel Xeon), summing to 49 s.", "r²SCAN+rVV10 relaxation (9 atoms, 75 k-points, 6 steps): 20 s on 4 vCPUs (Intel Xeon).", "r²SCAN+rVV10 single point with band energies, 2 runs (9 atoms, 75 k-points): 6 s (bands at 34 k-points) and 10 s (bands at 4 k-points) on 4 vCPUs.", "r²SCAN+rVV10+SOC single point with band energies (9 atoms, 3×3×3 k-mesh, bands at 8 k-points): 7 s on 16 vCPUs (Intel Xeon).", "Together these used 7.5 vCPU-minutes."]}}